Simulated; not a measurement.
{"formula": "VS2I2", "space_group": "P-1", "property": "band gap", "method": {"name": "HSE06, without phonons or spin–orbit coupling, but for the values that name the coupling", "program": "dft", "known_error": "In our tests on 44 magnetic insulators of 3d metals, HSE06 missed the measured gap, mostly an edge of absorption, by 0.7 eV on average, and was usually too wide."}, "notes": ["HSE06's band edges were sought on its k-mesh, at points where the ground state's bands lie at or near their edges, and where its own levels pointed to a narrower gap. So a place that symmetry doesn't fix is usually taken from those bands, and is only rough.", "HSE06 can hold up moments and open a false gap in a compound that is really a metal, as many with one d electron or a mixed valence are.", "That is with the moments along c, and is only an estimate, since a magnet's band edges may be other states in the two methods.", "Coordinates of k are in the reciprocal axes of the conventional cell.", "The remaining notes are on the crystal's structure and ground state.", "r²SCAN+rVV10 can choose the wrong magnetic order, or give one to a crystal that really has none."], "values": {"band_gap_eV": 2.1, "gap_type": "indirect", "valence_top_at": "near k = (−0.33, 0.33, 0.33)", "conduction_bottom_at": "zone-boundary point k = (0.5, 0, 0)", "least_direct_gap_eV": 2.16, "least_direct_gap_at": "zone-boundary point k = (0.5, −0.5, 0.5)", "band_gap_with_spin_orbit_eV": 2.05}, "structure": {"cell": {"a": 6.79, "b": 6.773, "c": 7.802, "alpha": 116.99, "beta": 87.25, "gamma": 117.97}, "sites": [["V", "2i", 0.1256, 0.3724, 0.4991], ["S", "2i", 0.0519, 0.6606, 0.7806], ["S", "2i", 0.2222, 0.6794, 0.3909], ["I", "2i", 0.181, 0.179, 0.7393], ["I", "2i", 0.4178, 0.2267, 0.2617]], "relaxed_in": "r²SCAN+rVV10", "starting_structure": "a calculated one, made by putting other elements into a structure from the Materials Project or the Crystallography Open Database and relaxing it with the learned potential PET-OMat"}, "ground_state": {"method": "r²SCAN+rVV10", "program": "dft", "energy_above_hull_meV_per_atom": 44, "band_gap_eV": 1.31, "band_gap_with_spin_orbit_eV": 1.26, "magnetic_order": "antiferromagnetic"}, "notes_on_the_results": {"notes": ["The gap with spin–orbit coupling is HSE06's, less the 0.05 eV that the coupling takes from the gap in r²SCAN+rVV10 on this structure."]}, "run_times": {"this_property": ["HSE06 single point with band energies (10 atoms, 3×3×3 k-mesh, bands at 10 k-points, spin-polarised): 83 s on 16 vCPUs (Intel Xeon)."]}}